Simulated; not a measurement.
{"step": "CH3CH2CH2CH2* → CH3CH2CH2CH* + H*", "face": "NiAl(110)", "about": "Part of a network of reactions for the thermal atomic layer deposition of NiAl on itself. The slab was cut from the crystal at rev-vdW-DF2's lattice (a = 2.881 Å), and is 6.2 Å thick, with its lowest 50% of atoms held and Al and Ni outermost. In rev-vdW-DF2 it had the lowest surface energy of 8 endings of 5 low-index faces that aren't polar, each in its smallest cell, at chemical potentials midway between those of the film's equilibria with its two neighbouring solids. In rev-vdW-DF2's tests of this slab with Cl, CO and an adatom, a finer k-mesh than the energies' moved an energy of adsorption by up to 0.02 eV (1.2%), a wider cell (where the site was the same) by 0.01 eV (1.1%), and more held layers by 0.04 eV (2.9%), where the percentages are of those energies' mean size.", "method": "Plane-wave PAW DFT in our DFT code. rev-vdW-DF2 made the structures and vibrations, from starts that learned potentials proposed, and r²SCAN+rVV10, optB88-vdW and RPBE are single points on those structures. optB88-vdW is close kin to rev-vdW-DF2, so their agreement shows little, and RPBE has no dispersion, so it binds large fragments too weakly. A star marks what is adsorbed. Each fragment is alone in its cell on a clean face, where a film that grows is crowded and rough. Energies are electronic, with no zero-point energy unless they say so. The slab is Al32Ni32, with its lowest 32 atoms held, in a cell of 0.94 nm² by 25 Å, with a dipole correction. Its k-mesh is 2×2 shifted for structures and 3×3 for energies, which are extrapolated from a Gaussian smearing of 0.2 eV. Each energy had a search for lower electronic states. rev-vdW-DF2's also tested for a magnet, and the other methods have spin only where it found one. Wavenumbers are with the slab held still, so by the reduced mass the stretch of a bond to one of its atoms is too low, by up to about half where that atom is much the lighter. Reactants and products are each at their lowest found, and apart, from runs that aren't among those timed here. Atoms count as bonded within 1.22 times the sum of their covalent radii plus 0.1 Å, and hollows of different stacking aren't told apart.", "search": "The learned potential PET-MAD began 18 scans and 40 guesses with the bonds half made, and refined the lowest, which it also tried at 24 other places. Another learned potential climbed from 32 copies of the lowest tops. DFT tried 4 of the lowest paths, and a lower one may exist. Moves between sites and conformers are taken to be faster than the step. One calculator jumped between all these structures, which is the likely cause of any warning on its trajectory's energy.", "known_errors": ["Against 15 barriers of small molecules on Ru, Rh, Ir and NiAl, derived from measurements (three are those of functionals that match molecular beams, one of them RPBE), the mean absolute error was 0.41 eV (46% of the mean size) in rev-vdW-DF2, 0.50 (55%) in r²SCAN+rVV10, 0.35 (39%) in optB88-vdW and 0.16 (18%) in RPBE. On average rev-vdW-DF2 put the 7 from the gas 0.56 eV (77%) too low, the 5 splittings on the surface 0.29 eV (31%) too low and the 3 recombinations 0.28 eV (22%) too high. In rev-vdW-DF2, 29 differences between them of over 0.2 eV (0.87 on average) were 58% off, and 86% had the right sign. So rev-vdW-DF2 missed our pass mark (0.2 eV and 25%, with differences under 50% off and 85% right in sign). RPBE met it. Trends between faces are barely tested. No measured case had a halogen, a precursor or a large ligand, or was on Mo or a silicide.", "A random 162 steps were searched again on PET-MAD alone, about three times as hard and from another seed. In rev-vdW-DF2 its top was over 0.1 eV lower (about 14% of a typical barrier) in 24, and that much higher in 11. Only 10 of the lower ones were converged saddles that lead to the products, and those were at most 0.5 eV lower.", "As a test of the program alone, VASP made r²SCAN+rVV10 single points on the same structures for 1099 steps of smaller fragments without spin. Its barriers differed from our DFT code's by a mean 0.004 eV (0.6% of their mean size), and by at most 0.03."], "outcome": "The top is a saddle that was converged on DFT's forces, with a negative curvature along its mode. DFT relaxations from its two sides gave the structures before and after it. Those could stop at 0.05 eV/Å, so either may be a shelf and no true minimum.", "top_above_the_reactants_eV": {"rev-vdW-DF2": 0.76, "r²SCAN+rVV10": 0.7, "optB88-vdW": 0.85, "RPBE": 0.85, "range": "0.15 eV, 19% of their mean size (0.15 eV without RPBE)"}, "reaction_energy_eV": {"rev-vdW-DF2": 0.29, "r²SCAN+rVV10": 0.18, "optB88-vdW": 0.39, "RPBE": 0.41, "range": "0.23 eV, 72% of their mean size (0.21 eV without RPBE)", "signs": "agree"}, "rates": {"about": "By transition-state theory, at kT/h over the highest in free energy of the top and the two sides, with no tunnelling, diffusion or count of equivalent paths. Where two fragments meet, a constant is per site, and is to be multiplied by both coverages. The adsorbate's atoms vibrate harmonically on a rigid slab, with imaginary modes and those under 50 cm⁻¹ raised to that, which understates the entropy of what is loosely bound.", "°C": [200, 300, 400], "forward": {"rev-vdW-DF2_zero_point_change_to_the_top_eV": -0.14, "rev-vdW-DF2_prefactor_over_the_top_at_300_°C_per_s": "7.4e+12", "log10_rate_constant_per_s": {"rev-vdW-DF2": [6.2, 7.4, 8.3], "r²SCAN+rVV10": [6.8, 8.0, 8.7], "optB88-vdW": [5.3, 6.6, 7.6], "RPBE": [5.3, 6.7, 7.6], "range": [1.5, 1.4, 1.1], "range_without_RPBE": [1.5, 1.4, 1.1]}}, "backward": {"rev-vdW-DF2_zero_point_change_to_the_top_eV": 0.01, "rev-vdW-DF2_prefactor_over_the_top_at_300_°C_per_s": "1.1e+13", "log10_rate_constant_per_s": {"rev-vdW-DF2": [7.9, 8.9, 9.5], "r²SCAN+rVV10": [7.4, 8.4, 9.1], "optB88-vdW": [8.0, 8.9, 9.6], "RPBE": [8.3, 9.1, 9.8], "range": [0.9, 0.7, 0.7], "range_without_RPBE": [0.6, 0.5, 0.5]}}}, "in_rev-vdW-DF2": {"apart": {"CH3CH2CH2CH2*": "C to 1 Al", "CH3CH2CH2CH*": "C to 1 Al and 2 Ni; H to 1 Ni", "H*": "H to 1 Al and 2 Ni"}, "along_the_path": {"before": {"eV_against_the_top_on_the_structures_mesh": -0.76, "parting_C1–H2_Å": 1.14, "bonded": "C to 1 Al"}, "top": {"eV_against_the_top_on_the_structures_mesh": 0.0, "parting_C1–H2_Å": 1.81, "bonded": "C to 1 Al and 2 Ni; H to 1 Ni"}, "after": {"eV_against_the_top_on_the_structures_mesh": -0.39, "parting_C1–H2_Å": 2.96, "bonded": "C to 1 Al and 2 Ni; H to 1 Al and 2 Ni; H to 1 Ni"}}, "at_the_top": {"bonds_to_the_slab_Å": {"C1–Al(s)": [2.03], "C1–Ni(s)": [2.05, 2.31], "H2–Ni(s)": [1.5]}, "own_bonds_Å": {"C1–C4": 1.54, "C4–C7": 1.54, "C7–C10": 1.53}, "bader_charge_e": -0.92, "bader_charges_e": {"C1": -0.79, "C4": 0.06, "C7": 0.05, "C10": 0.02}, "work_function_eV": {"clean": 4.89, "with_it": 4.4}, "d_band_centre_of_the_bonded_atoms_when_clean_eV": -1.53, "largest_move_of_a_slab_atom_Å": 0.18, "wavenumbers_cm-1": "680i 33 54 98 132 178 217 297 346 380 423 525 745 829 853 866 934 1033 1046 1067 1186 1235 1289 1295 1323 1364 1422 1427 1445 1453 1850 2576 2882 2902 2926 2930 2947 2985 3005", "structure_Å": "C1 0.00 0.00 1.39; H2 1.81 0.16 1.32; H3 0.11 -1.11 1.61; C4 -0.17 0.66 2.77; H5 0.66 0.37 3.43; H6 -0.11 1.76 2.65; C7 -1.50 0.31 3.46; H8 -2.34 0.64 2.82; H9 -1.55 0.89 4.39; C10 -1.66 -1.18 3.79; H11 -2.58 -1.36 4.35; H12 -0.81 -1.54 4.39; H13 -1.70 -1.80 2.88; Al(s) -1.28 0.75 0.00; Ni(s) 1.34 0.64 -0.02; Ni(s) -0.38 -1.70 -0.12"}}, "run_times": ["a search for a fragment's poses with the learned potential PET-MAD (77 atoms): 211 s on 16 vCPUs (AMD EPYC).", "a search for a step's saddles with the learned potential PET-MAD (77 atoms): 365 s on 16 vCPUs (AMD EPYC).", "rev-vdW-DF2 search for a saddle and its ends in our DFT code, with the learned potential PET-MAD choosing the steps, 2 runs (77 atoms): 227 to 434 s each on 16 vCPUs (AMD EPYC).", "rev-vdW-DF2 relaxation of a slab in our DFT code (64 atoms): 23 s on 16 vCPUs (AMD EPYC).", "rev-vdW-DF2 single point on a slab in our DFT code, with a search for lower electronic states, 3 runs (64 to 77 atoms): 12 to 166 s each on 16 vCPUs (AMD EPYC).", "r²SCAN+rVV10 single point on a slab in our DFT code, with a search for lower electronic states, 2 runs (64 to 77 atoms): 68 to 72 s each on 16 vCPUs (AMD EPYC).", "optB88-vdW single point on a slab in our DFT code, with a search for lower electronic states, 2 runs (64 to 77 atoms): 25 to 31 s each on 16 vCPUs (AMD EPYC).", "RPBE single point on a slab in our DFT code, with a search for lower electronic states, 2 runs (64 to 77 atoms): 17 to 23 s each on 16 vCPUs (AMD EPYC).", "searches for saddles and their ends with a learned potential, and not DFT (77 atoms): 19 s on one shared H100.", "rev-vdW-DF2 force constants of an adsorbate by finite differences in our DFT code, 3 runs (77 atoms): 195 to 240 s each on 16 vCPUs (AMD EPYC)."]}